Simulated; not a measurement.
{"formula": "Zn3BeTe4", "space_group": "I-42m", "property": "point defect", "of": {"defect": "Te vacancy"}, "method": {"name": "r²SCAN+rVV10 supercell at one k-point, searched from several starting structures in PBEsol, corrected for its size, and set against HSE06's band edges", "program": "VASP 6.6.1, with our DFT code for the band edges and the permittivity, and pydefect 0.10.1 for the correction", "known_error": "Seven anion vacancies' levels were 0.6 eV from measured ones on average; formation energies were 0.5 eV off for Schottky and Frenkel pairs, nearly all in halides, and a like calculation of neutral oxygen vacancies was 0.8 eV off."}, "notes": ["Charges from +2 to −4 were calculated, in a supercell of 48 atoms whose images lie 11.2 Å apart. There, at one mean-value k-point, away from Γ, VASP relaxed 22 defect structures with PBEsol, and then, with r²SCAN+rVV10, the best at each charge that the defect held. A relaxation stops, often at its first step in the second functional, once it is predicted to gain under 4 meV more in the first or 8 meV in the second, and that gain is counted. One that runs out of steps may have up to 50 meV left. The size correction (after Kumagai and Oba) uses a static permittivity of 9.8 to 9.9 by axis.", "The remaining notes are on the crystal's structure and ground state.", "The gap in r²SCAN+rVV10 is typically 20 to 30% too narrow, by our tests.", "With spin–orbit coupling a gap in r²SCAN+rVV10 is usually too narrow, so it needn't be nearer the real one than the gap without."], "caution": "Some of these results are doubtful; see the notes after them.", "values": {"host_band_gap_eV": 2.78, "stable_charges": [2, 0, -2], "further_charges_may_be_stable": true, "transition_levels": [{"charges": "+2/0", "above_valence_band_eV": 0.77, "below_conduction_band_eV": 2.01}, {"charges": "0/-2", "above_valence_band_eV": 1.63, "below_conduction_band_eV": 1.15}], "formation_energy_with_fermi_level_at_valence_band_top_eV": {"+2": 0.99, "+1": 2.17, "0": 2.53, "-1": 4.21, "-2": 5.8}, "formation_energy_with_fermi_level_in_mid_gap_eV": 2.53, "growth_for_these_energies": {"favours_the_defect": "most", "chemical_potentials_from_elements_at_0_K_eV": {"Te": -0.92}, "in_equilibrium_with": ["the phases into which the crystal would decompose, in its place", "elemental Be", "solid BeTe from the Materials Project"]}, "opposite_growth": {"chemical_potentials_from_elements_at_0_K_eV": {"Te": 0.0}, "in_equilibrium_with": ["the phases into which the crystal would decompose, in its place", "elemental Te"], "adds_to_formation_energy_eV": 0.92}, "capture_of_a_carrier": {"charge_before": -2, "captures": "hole", "zero_phonon_line_eV": 1.59, "relaxation_energy_eV": 0.47, "mean_phonon_energy_meV": 20, "huang_rhys_factor": null, "classical_barrier_to_nonradiative_capture_eV": 0.68, "emission_peak_if_radiative_eV": 1.12, "emission_width_at_300_K_eV": 0.37}}, "structure": {"cell": {"a": 5.972, "c": 11.918}, "sites": [["Zn", "2a", 0, 0, 0], ["Zn", "4d", 0, 0.5, 0.25], ["Be", "2b", 0, 0, 0.5], ["Te", "8i", 0.2368, 0.2368, 0.3802]], "relaxed_in": "r²SCAN+rVV10", "starting_structure": "a calculated one from the Alexandria database"}, "ground_state": {"method": "r²SCAN+rVV10", "program": "our DFT code", "energy_above_hull_meV_per_atom": 6, "magnetic_order": "none"}, "notes_on_the_results": {"notes": ["Aligned by the mean electrostatic potential, HSE06's valence-band top lies 0.26 eV below r²SCAN+rVV10's, and its conduction-band bottom 0.23 eV above r²SCAN+rVV10's, whose gap is 2.29 eV with the supercell's settings. These values leave out spin–orbit coupling, which narrows the ground state's gap by 0.27 eV. Unless it is said below, a deep level stays put while those edges move, so its depth changes by that edge's shift.", "The level (+2/0) takes more than one electron at once (negative U), and there the charge +1 lies 0.41 eV higher. The level (0/−2) takes more than one electron at once, but there the charge −1 lies 0.04 eV higher, so near that a negative U isn't shown.", "At a charge of +2, its nearest Be (at first 2.46 Å away) moves about 0.6 Å outwards, and its 3 nearest Zn (at first 2.63 Å away) move about 0.55 Å outwards. At a charge of 0, its nearest Be (at first 2.46 Å away) moves about 0.5 Å outwards, and its 3 nearest Zn (at first 2.63 Å away) move by up to 0.3 Å outwards and 0.8 Å inwards. At a charge of −2, one Zn atom nearby moves 2.1 Å, into the empty site, and then has 1 Be at 2.27 Å and 2 Zn at 2.79 to 2.83 Å. At a charge of −3, with one unpaired electron and 78% of the atoms' spin on three Zn and two Te, one Zn atom nearby moves 2.9 Å, into the empty site, and then has 1 Be at 2.15 Å and 2 Zn at 2.41 Å.", "At a charge of −4 it or the atoms near it can rearrange, but the best such structure that was found misses being stable by 0.26 eV where it comes nearest: one Zn atom nearby moves 1.8 Å towards the site, and then has 1 Be at 2.36 Å and 2 Zn at 2.52 to 2.58 Å, while 2 other Zn atoms move 1.1 to 1.6 Å towards the site.", "These energies put the crystal 6 meV per atom above its competing phases of other formulas, which is within the functional's error, so it is taken as level with them, which narrows the chemical potentials' range or fixes them.", "At a charge of −2 the defect can capture a hole from the valence-band top, which frees 1.59 eV. The atoms then move, by 12.1 amu^½ Å in mass-weighted distance, and give 0.47 eV to phonons, so the emission peaks at 1.12 eV. Of that relaxation, 0.03 eV is the correction for the cell's size, mostly for the ions' polarisation beyond it. The motion and its forces are only those within the cell. By the forces that set off that motion, the phonons' mean energy is 20 meV, and so the Huang–Rhys factor is 23. That makes the band 0.23 eV wide at half its height in the cold, and 0.37 eV at 300 K. The two states' parabolas cross 0.68 eV up, which is the classical barrier to capture without light. Any error in HSE06's gap passes into these energies. This capture is at the level (−1/−2), 1.59 eV above the valence-band top and 1.19 eV below the conduction-band bottom. That isn't among the levels above, since the state at a charge of −1 misses being stable by 0.04 eV where it comes nearest. In that state, with one unpaired electron and 50% of the atoms' spin on one Be and one Zn, one Zn atom nearby moves 2.9 Å, into the empty site, and then has 1 Be at 2.34 Å and 2 Zn at 2.61 Å. Stiff modes rule the phonons' mean energy, and far softer ones the atoms' motion, so that Huang–Rhys factor can't be trusted. In our tests in GaN, this method's emission peaks were 0.15 to 0.9 eV too low.", "At a charge of −3 the defect has more electrons than its kind usually holds. The extra electrons may be trapped on the host's atoms beside it, and no run shows whether they would be lower if trapped far away.", "A charge more negative than −2 would be unusual for this defect, and isn't counted. With the Fermi level at the conduction-band bottom, Zn on Te's site and a distant vacancy of Zn together cost 1.4 eV less, so there this vacancy may turn into such a pair. Whether a charge more negative than −2 is stable isn't known, since that turns on an energy that this method can't give.", "These numbers aren't settled, and are only for information. With the Fermi level at the valence-band top, the formation energy came out at 8.41 eV at a charge of −3 and 11.46 eV at −4. Counted from the valence-band top, the runs put the level (−2/−3) at 2.62 eV.", "At a charge of −2 and −3 it has in effect become Zn on Te's site beside a vacancy of Zn. No barrier to that change was calculated, so a plain vacancy may persist, with other levels. Only the nearest neighbours are listed, so longer bonds may be left out. HSE06 often makes so wide a gap too narrow, by a few tenths of an eV or, in the widest, by over 2 eV, so levels may lie further from one edge or both than is given, and one just inside the true gap may be missed. The edges' error also passes into the formation energies of charged states, and of those with a shallow or localised carrier."]}, "run_times": {"this_property": ["Our DFT code, r²SCAN single point, 2 runs (8 atoms): 8 s (200 k-points) and 13 s (75 k-points) on 4 vCPUs.", "Our DFT code, r²SCAN single point with band energies, 2 runs (8 atoms, 75 k-points): 8 s (bands at 25 k-points) and 21 s (bands at 49 k-points) on 4 vCPUs.", "Our DFT code, HSE06 single point with band energies (8 atoms, 75 k-points, bands at 4 k-points): 79 s on 16 vCPUs (AMD EPYC).", "Our DFT code, r²SCAN single point with band energies (8 atoms, 5×5×5 k-mesh, bands at 4 k-points): 10 s on 4 vCPUs (AMD EPYC).", "Our DFT code, r²SCAN DFPT Γ-point phonons, permittivity and Born charges with their ground state (8 atoms, 75 k-points, 7×7×7 k-mesh for the density and further k-points of its own for the field's response): 51 s on 16 vCPUs (AMD EPYC).", "pydefect, finite-size charge corrections, 26 runs: 2 to 3 s each on 4 vCPUs, summing to 54 s.", "Its runs, timed or not, include those on the perfect crystal, and any on an element, but not those behind its hull of competing phases."]}}